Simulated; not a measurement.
{"formula": "La5Si2Sb", "space_group": "I4/mcm", "property": "magnetic moments under pressure", "method": {"name": "r²SCAN, from cells of slightly less and more volume with the shape and atoms relaxed, at 0 K", "program": "dft", "known_error": "In our tests of r²SCAN on three strongly magnetic metals, the net moment's fall with pressure was within 12% of the measured one in two of them, but three times too small in YFe₂, and in 29 crystals whose d ln m/d ln V was 1 or more, another meta-GGA found no magnetic order in half, and typically differed by a factor of two in the rest."}, "notes": ["The values leave out spin–orbit coupling.", "The remaining notes are on the crystal's structure and ground state.", "r²SCAN can give a metal moments that are too large, or that the real one lacks, and can choose the wrong order."], "structure": {"cell": {"a": 8.118, "c": 14.677}, "sites": [["La", "4c", 0, 0, 0], ["La", "16l", 0.1731, 0.6731, 0.1389], ["Si", "8h", 0.3867, 0.8867, 0], ["Sb", "4a", 0, 0, 0.25]], "relaxed_in": "r²SCAN", "starting_structure": "a calculated one from the Alexandria database"}, "values": {"log_moment_slope_with_log_volume": 1.02, "hydrostatic_bulk_modulus_GPa": 50.0}, "ground_state": {"method": "r²SCAN", "program": "dft", "energy_above_hull_meV_per_atom": 15, "magnetic_order": "ferromagnetic"}, "notes_on_the_results": {"notes": ["With 2% less and more volume (steps of 0.02 in ln V), and the shape and atoms relaxed, in the same magnetic order, the pressure changes by +1.03 and −0.96 GPa, which is a bulk modulus of 50.0 GPa. Each 1% of volume changes a by 0.21% and c by 0.57%.", "The integral of the spin density's size, which is 0.37 μB per atom, changes by −2.06% when squeezed and by +2.02% when stretched, so d ln m/d ln V is 1.02. The net moment changes by −0.035 and +0.036 μB per formula unit."]}, "run_times": {"this_property": ["r²SCAN relaxation in a fixed cell, 5 runs (16 atoms, 200 k-points, spin-polarised): from 51 s (1 step) to 3.5 min (4 steps) on 16 vCPUs, summing to 7.5 min."]}}